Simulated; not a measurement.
{"material": "amorphous SiO₂/largely crystalline HfO₂ with an oxide layer of 75% P and 25% Ti", "family": "dipole layers between amorphous silica and largely crystalline hafnia", "design": {"dopant": "P", "codopant": "Ti", "share": 25}, "added_cations_1e14_per_cm2": {"P": 5.44, "Ti": 1.81}, "method": "Learned potentials made this structure. NEP89 quenched the two films, and PET-MAD relaxed them, and then, with every mass set to 25 u, melted the middle of the stack at 5000 K, held it at 3200 K for 4.5 ps, cooled it to 1400 K in 9 ps and then to 100 K, and relaxed it. r²SCAN at 500 eV (PAW, Γ point, dipole correction) then relaxed it for up to 12 steps, towards 0.12 eV/Å. Atoms tagged 0 stayed where the potentials put them, and those tagged 2 moved as one body. The undoped stacks' and crystalline oxides' values were calculated beforehand in the DFT code, with the same PAW files. A threshold shift is the vacuum step of a blank, which is the same stack with a layer of HfO₂, less this stack's. Each film's order is measured by the strongest Bragg peak of its outermost 12 cations, which is 1 in a perfect crystal. With only that many atoms, even a glass has a sizeable peak by chance. They are mostly atoms that are held during the melt, so either film can be less ordered nearer the layer. A cell counts only if a chain of bonds to oxygen joins the silica to the hafnia. By our own rule, a bond is within 1.25 times the sum of two covalent radii, or 3.1 Å for Ag, Cd, Hg, Tl, Pb, Bi and Po. This test wasn't applied to the blank's cells, or to those of the check against measurements. In trials with P alone, no chain of bonds joined the silica to the hafnia in 3 of 16 cells. The shift of such a cell is that of two separate faces with the oxide between them, and not of a bonded gate stack.", "check_against_measurements": "This method missed its check: for six elements, differences between mean shifts were 0.32 V off, where 0.25 was allowed and predicting no change gives 0.44. That supports a large change's direction, and not its size. The other quantities are unchecked. No measured shift was compared for P. Measured with Ti alone, in other stacks: about +0.25 V for 1 nm of its oxide (Maeng et al., Applied Physics Letters 96, 082905, 2010).", "limits": "There is no silicon channel, gate metal or fixed charge, and the layer was put at the interface by hand. The potentials have no explicit long-range electrostatics. PET-MAD's energies favour large dipoles more than r²SCAN's do, so it probably exaggerates differences between layers. The slab's free faces can set its gap. The melt's height is fixed by an assumed volume for each oxide, which the added thickness mostly repeats.", "zero_of_the_shifts": "The blank only adds HfO₂ to HfO₂, which should shift nothing, yet its vacuum step lies 0.26 ± 0.05 V from that of the stack with no layer, for an unknown cause. So the zero of these shifts is unsure by about that much, and those from the blank were mostly more negative than the measured ones.", "threshold_shift_of_all_cells_V": {"mean": -0.419, "standard_error": 0.09, "cells": 112, "mean_from_the_stack_with_no_layer": -0.178}, "r2SCAN": {"vacuum_step_hafnia_less_silica_eV": -1.573, "slab_gap_eV": 3.317, "highest_filled_state_shares": {"Si": 0.0, "O": 0.94, "Hf": 0.06, "P": 0.0, "Ti": 0.0}, "lowest_empty_state_shares": {"Si": 0.01, "O": 0.2, "Hf": 0.0, "P": 0.01, "Ti": 0.77}, "threshold_shift_V": -0.828, "largest_force_left_eV_per_angstrom": 0.079, "dopants": {"P": {"effective_coordination_number": 3.76, "oxygen_bond_angstrom": 1.524, "share_of_its_oxygens_on_Si": 0.18, "share_of_its_oxygens_on_Hf": 0.36}, "Ti": {"effective_coordination_number": 4.76, "oxygen_bond_angstrom": 1.892, "share_of_its_oxygens_on_Si": 0.18, "share_of_its_oxygens_on_Hf": 0.18}}, "strongest_Bragg_peak_of_the_outermost": {"Hf": 1.0, "Si": 0.6}, "fewest_bonds_to_cut_to_part_the_films": 4, "Si_O_Si_bridges": 45, "oxygens_on_one_Si": 6, "O_O_bonds": 0}, "structure_from_the_learned_potentials": {"cell_angstrom": [10.5, 10.5, 30.0], "elements": "Si O O O O O Si Si Si O O Si O O O O Si O Si O O Si Si O O O Si O O Si O O Si Si O Si O Si O O Si Si Si O O O O O Si O O O O O O O O O Si O O O Si O Si O Si O O O Si O Hf Hf Hf O O O O O O O O O O O O Hf Hf Hf O O Hf Hf Hf O Hf Hf O Hf Hf O O O O O Hf O O O Hf Hf O Hf O O O Hf O Hf O O O O O O O O Hf O O O O O O Hf Hf Hf O Hf O O O O O O P Ti O O O P O O P Ti O O P P O O O O O O P O O O O", "tags": "111000101110100101011000000101000111100011001001010100101011011010010101222211222112211111121122212121211122111121112212211112222212212122211122111111111111111111111111111", "positions_angstrom": [[9.81, 6.469, 10.824], [9.062, 5.388, 9.873], [5.502, 9.671, 10.241], [1.648, 9.165, 5.628], [3.771, 7.743, 5.25], [7.476, 1.032, 5.891], [3.233, 2.532, 12.42], [8.667, 5.42, 8.304], [9.011, 8.012, 13.113], [2.798, 1.033, 12.786], [5.84, 4.34, 10.836], [5.131, 8.196, 6.037], [1.594, 9.27, 13.081], [7.151, 5.95, 8.184], [3.136, 3.356, 7.193], [7.909, 8.157, 14.283], [9.757, 3.975, 6.282], [8.874, 6.709, 12.143], [4.71, 3.02, 7.165], [4.282, 2.366, 11.217], [1.795, 4.282, 9.386], [0.182, 9.459, 6.244], [2.316, 7.725, 5.946], [6.136, 0.165, 7.913], [9.752, 8.157, 5.907], [8.655, 4.036, 7.47], [6.038, 0.501, 6.354], [4.029, 9.109, 12.24], [9.465, 2.635, 5.476], [1.979, 4.788, 10.909], [4.958, 1.707, 6.227], [1.26, 6.576, 5.527], [10.224, 6.617, 6.092], [4.669, 8.47, 10.881], [5.587, 7.763, 14.597], [5.515, 2.808, 10.268], [10.306, 7.645, 14.009], [5.891, 5.716, 7.195], [1.317, 1.88, 8.495], [0.708, 3.971, 6.999], [6.585, 0.102, 9.49], [4.974, 5.602, 11.489], [0.189, 0.71, 8.654], [9.818, 6.382, 7.663], [9.071, 9.327, 12.153], [0.458, 9.828, 7.82], [9.933, 0.17, 5.528], [6.608, 1.579, 10.25], [9.016, 1.282, 6.244], [2.026, 3.517, 11.953], [6.062, 6.858, 6.021], [10.391, 0.175, 10.161], [9.345, 1.273, 7.865], [4.539, 5.926, 8.087], [3.533, 7.932, 9.84], [2.402, 7.455, 7.556], [9.93, 7.963, 10.145], [9.585, 5.311, 5.354], [3.033, 9.995, 13.159], [3.443, 5.461, 10.948], [4.741, 8.423, 7.608], [6.366, 10.198, 14.423], [1.297, 8.113, 14.171], [5.104, 2.772, 8.71], [9.352, 9.452, 10.545], [5.697, 9.625, 5.531], [1.774, 3.389, 8.064], [0.771, 5.833, 11.225], [5.662, 4.224, 6.596], [5.544, 7.098, 11.115], [3.788, 7.325, 8.363], [8.004, 9.844, 9.723], [4.404, 4.456, 24.31], [7.904, 9.708, 24.328], [6.153, 1.791, 23.213], [7.904, 0.676, 22.936], [0.829, 7.529, 19.03], [3.01, 10.104, 17.241], [6.155, 8.414, 24.697], [4.404, 3.203, 22.725], [7.907, 8.458, 22.743], [1.457, 8.834, 15.679], [9.408, 9.912, 20.636], [6.151, 5.603, 24.743], [6.15, 0.357, 24.749], [0.518, 5.081, 20.09], [6.119, 2.001, 21.163], [9.583, 6.296, 19.291], [4.547, 8.508, 20.538], [2.407, 6.072, 19.412], [4.49, 1.791, 18.906], [4.404, 0.675, 22.928], [6.27, 5.834, 19.597], [1.113, 3.253, 20.563], [4.403, 9.71, 24.325], [0.903, 0.677, 22.929], [0.903, 4.457, 24.316], [7.706, 3.189, 20.697], [4.406, 8.455, 22.742], [6.155, 2.466, 17.659], [7.902, 4.455, 24.314], [7.76, 7.259, 19.143], [2.653, 0.36, 24.746], [0.781, 0.074, 19.229], [2.508, 7.351, 21.073], [2.922, 4.445, 20.466], [2.655, 7.046, 23.222], [9.65, 3.164, 24.689], [9.7, 2.233, 20.845], [1.765, 2.523, 18.735], [4.534, 3.142, 20.532], [0.862, 8.848, 20.563], [9.656, 8.416, 24.699], [7.739, 8.707, 20.642], [8.206, 4.885, 19.843], [3.488, 9.922, 14.764], [7.904, 5.931, 22.93], [9.653, 1.794, 23.217], [4.362, 6.701, 19.313], [9.655, 7.047, 23.224], [2.655, 5.604, 24.743], [2.907, 9.704, 20.266], [9.658, 7.409, 21.065], [6.175, 7.195, 21.132], [2.703, 1.928, 21.027], [2.655, 3.164, 24.681], [0.899, 3.204, 22.732], [9.654, 0.359, 24.75], [2.654, 1.793, 23.212], [7.903, 3.204, 22.728], [9.944, 3.115, 18.171], [9.653, 5.604, 24.744], [0.905, 5.928, 22.929], [7.663, 2.0, 19.046], [0.904, 8.454, 22.742], [9.336, 0.794, 19.137], [0.903, 9.711, 24.324], [6.154, 7.046, 23.222], [6.152, 3.162, 24.682], [2.751, 0.722, 18.956], [6.073, 9.7, 20.92], [6.026, 4.522, 21.083], [4.405, 5.929, 22.925], [2.654, 8.416, 24.696], [3.668, 7.854, 16.237], [2.728, 3.058, 15.902], [6.523, 9.641, 17.748], [1.32, 3.427, 17.111], [7.807, 3.47, 16.775], [5.546, 4.086, 18.705], [1.036, 1.341, 16.35], [9.217, 3.968, 17.061], [5.213, 2.804, 15.872], [1.868, 4.997, 17.691], [10.239, 0.777, 15.912], [4.165, 6.6, 14.553], [9.24, 5.458, 17.436], [7.771, 9.796, 18.687], [4.028, 3.509, 15.271], [2.961, 9.169, 16.054], [2.438, 6.973, 14.023], [4.164, 5.024, 15.521], [4.827, 5.685, 13.101], [5.405, 8.972, 18.505], [9.864, 0.443, 14.55], [9.283, 0.506, 17.044], [6.643, 8.849, 14.885], [6.933, 8.729, 16.495], [6.177, 0.49, 17.172], [10.256, 3.77, 15.924], [3.961, 3.179, 13.75]]}, "structure_after_r2SCAN": {"cell_angstrom": [10.5, 10.5, 30.0], "elements": "Si O O O O O Si Si Si O O Si O O O O Si O Si O O Si Si O O O Si O O Si O O Si Si O Si O Si O O Si Si Si O O O O O Si O O O O O O O O O Si O O O Si O Si O Si O O O Si O Hf Hf Hf O O O O O O O O O O O O Hf Hf Hf O O Hf Hf Hf O Hf Hf O Hf Hf O O O O O Hf O O O Hf Hf O Hf O O O Hf O Hf O O O O O O O O Hf O O O O O O Hf Hf Hf O Hf O O O O O O P Ti O O O P O O P Ti O O P P O O O O O O P O O O O", "tags": "111000101110100101011000000101000111100011001001010100101011011010010101222211222112211111121122212121211122111121112212211112222212212122211122111111111111111111111111111", "positions_angstrom": [[9.877, 6.384, 10.786], [9.124, 5.307, 9.841], [5.619, 9.514, 10.196], [1.648, 9.165, 5.628], [3.771, 7.743, 5.25], [7.476, 1.032, 5.891], [3.236, 2.358, 12.334], [8.667, 5.42, 8.304], [9.097, 7.865, 13.043], [2.815, 0.857, 12.728], [5.908, 4.201, 10.818], [5.131, 8.196, 6.037], [1.736, 9.018, 12.971], [7.151, 5.95, 8.184], [3.136, 3.356, 7.193], [8.046, 7.928, 14.258], [9.757, 3.975, 6.282], [8.88, 6.596, 12.053], [4.71, 3.02, 7.165], [4.292, 2.216, 11.14], [1.83, 4.287, 9.372], [0.182, 9.459, 6.244], [2.316, 7.725, 5.946], [6.136, 0.165, 7.913], [9.752, 8.157, 5.907], [8.655, 4.036, 7.47], [6.038, 0.501, 6.354], [4.192, 9.02, 12.225], [9.465, 2.635, 5.476], [2.02, 4.695, 10.918], [4.958, 1.707, 6.227], [1.26, 6.576, 5.527], [10.224, 6.617, 6.092], [4.769, 8.347, 10.868], [5.686, 7.507, 14.382], [5.55, 2.694, 10.244], [10.431, 7.398, 13.834], [5.891, 5.716, 7.195], [1.317, 1.88, 8.495], [0.708, 3.971, 6.999], [6.647, 0.009, 9.458], [5.047, 5.451, 11.469], [0.189, 0.71, 8.654], [9.818, 6.382, 7.663], [9.116, 9.195, 12.101], [0.458, 9.828, 7.82], [9.933, 0.17, 5.528], [6.646, 1.477, 10.22], [9.016, 1.282, 6.244], [2.033, 3.359, 11.883], [6.062, 6.858, 6.021], [10.422, 0.132, 10.156], [9.345, 1.273, 7.865], [4.539, 5.926, 8.087], [3.574, 7.87, 9.864], [2.402, 7.455, 7.556], [10.02, 7.881, 10.109], [9.585, 5.311, 5.354], [3.121, 9.83, 13.109], [3.496, 5.336, 10.989], [4.741, 8.423, 7.608], [6.482, 9.938, 14.4], [1.433, 7.819, 14.01], [5.104, 2.772, 8.71], [9.416, 9.365, 10.501], [5.697, 9.625, 5.531], [1.774, 3.389, 8.064], [0.822, 5.748, 11.24], [5.662, 4.224, 6.596], [5.596, 6.951, 11.098], [3.788, 7.325, 8.363], [8.081, 9.759, 9.647], [4.31, 3.896, 24.15], [7.81, 9.149, 24.168], [6.059, 1.232, 23.053], [7.81, 0.117, 22.775], [0.744, 7.014, 18.875], [3.028, 9.726, 17.18], [6.061, 7.854, 24.537], [4.311, 2.643, 22.565], [7.813, 7.898, 22.582], [1.571, 8.48, 15.545], [9.336, 9.39, 20.521], [6.057, 5.044, 24.582], [6.056, -0.202, 24.589], [0.418, 4.574, 19.963], [6.031, 1.481, 20.996], [9.498, 5.774, 19.112], [4.471, 7.988, 20.395], [2.319, 5.558, 19.278], [4.392, 1.327, 18.76], [4.31, 0.116, 22.768], [6.196, 5.329, 19.436], [1.019, 2.76, 20.413], [4.309, 9.15, 24.164], [0.809, 0.117, 22.768], [0.809, 3.898, 24.155], [7.613, 2.678, 20.537], [4.312, 7.896, 22.581], [6.078, 1.968, 17.515], [7.808, 3.896, 24.153], [7.684, 6.755, 18.977], [2.56, -0.2, 24.586], [0.704, -0.456, 19.091], [2.405, 6.814, 20.925], [2.822, 3.916, 20.315], [2.561, 6.486, 23.062], [9.556, 2.604, 24.528], [9.611, 1.709, 20.681], [1.639, 2.032, 18.586], [4.459, 2.644, 20.389], [0.778, 8.315, 20.412], [9.563, 7.857, 24.538], [7.662, 8.18, 20.5], [8.126, 4.381, 19.701], [3.549, 9.731, 14.717], [7.81, 5.372, 22.77], [9.559, 1.235, 23.057], [4.268, 6.173, 19.168], [9.561, 6.487, 23.063], [2.561, 5.045, 24.583], [2.825, 9.174, 20.152], [9.558, 6.87, 20.899], [6.097, 6.665, 20.972], [2.609, 1.391, 20.863], [2.561, 2.605, 24.52], [0.805, 2.644, 22.571], [9.561, -0.2, 24.589], [2.56, 1.233, 23.051], [7.809, 2.644, 22.568], [9.855, 2.66, 17.991], [9.559, 5.045, 24.583], [0.811, 5.369, 22.769], [7.6, 1.504, 18.88], [0.81, 7.895, 22.581], [9.274, 0.277, 19.027], [0.81, 9.151, 24.164], [6.06, 6.487, 23.061], [6.058, 2.602, 24.522], [2.662, 0.266, 18.919], [5.991, 9.167, 20.805], [5.946, 4.014, 20.935], [4.311, 5.369, 22.764], [2.56, 7.857, 24.535], [3.818, 7.589, 16.08], [2.612, 2.788, 15.672], [6.461, 9.153, 17.652], [1.213, 2.96, 16.951], [7.723, 2.953, 16.583], [5.496, 3.573, 18.572], [1.016, 0.902, 16.191], [9.115, 3.487, 16.873], [5.074, 2.39, 15.789], [1.736, 4.528, 17.561], [10.248, 0.251, 15.791], [4.27, 6.304, 14.505], [9.093, 4.975, 17.25], [7.705, 9.319, 18.584], [3.976, 3.22, 15.176], [3.047, 8.875, 15.943], [2.577, 6.68, 13.871], [4.205, 4.713, 15.496], [4.971, 5.418, 13.078], [5.372, 8.427, 18.399], [9.912, -0.17, 14.444], [9.293, -0.0, 16.924], [6.723, 8.558, 14.79], [6.927, 8.302, 16.394], [6.056, -0.01, 17.091], [10.17, 3.314, 15.751], [3.993, 3.003, 13.638]]}, "notes_on_the_results": {"note": "This is one small cell. Its step scatters from cell to cell by 0.6 to 1.2 V, depending on the layer, so only the mean of many is a prediction. A state's shares are as the DFT code divides it among the atoms, and another division would give other shares. In 32 of the 112 cells in the mean, cutting 3 bonds or fewer would part the two films. The other 80 have a mean shift of −0.44 ± 0.11 V."}, "run_times": ["melt and quench of 2 cells with the learned potential PET-MAD, 64 runs (171 atoms): 2,286 to 6,537 s each on 4 vCPUs (AMD EPYC, Intel Xeon).", "r²SCAN relaxation, 127 runs (171 atoms): 95 to 1,172 s each on 16 vCPUs (AMD EPYC, Intel Xeon).", "HSE06 single point, 3 runs (171 atoms): 509 to 821 s each on 16 vCPUs (AMD EPYC, Intel Xeon)."]}